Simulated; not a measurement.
{"formula": "CaAg2F12", "space_group": "P-4m2", "property": "large polarons", "method": {"name": "r²SCAN+rVV10, by Fröhlich's model and Feynman's solution of it, from the band masses, the Born charges and the vibrations at Γ, with the response to a field in r²SCAN", "program": "dft", "known_error": "In our tests on six simple semiconductors and halides, the electrons' coupling lay within 20% of the value that follows from measurements in five (listed by Devreese, arXiv:cond-mat/0004497) and was half of it in CuCl (whose measured phonon we took from memory), and holes, edges of d or f bands and compounds of Pb, Bi or Po weren't tested."}, "notes": ["Masses are in electron masses, at the polar phonons' energy from each band edge, and α is the Fröhlich coupling. The model leaves out short-range forces, which can trap a carrier whatever its α.", "The remaining notes are on the crystal's structure and ground state.", "In our tests on oxides and fluorides of Cu or Ag that is beyond divalent, the gap in r²SCAN+rVV10 was typically 45 to 65% narrower than HSE06's, which may itself be too wide."], "caution": "Some of these results are doubtful; see the notes after them.", "values": {"electron_frohlich_coupling": null, "electron_polaron_binding_meV": null, "electron_polaron_mass_m_e": null, "hole_frohlich_coupling": null, "hole_polaron_binding_meV": null, "hole_polaron_mass_m_e": null, "mean_longitudinal_polar_phonon_meV": null}, "structure": {"cell": {"a": 5.955, "c": 6.345}, "sites": [["Ag", "2g", 0, 0.5, 0.242], ["Ca", "1a", 0, 0, 0], ["F", "2g", 0, 0.5, 0.5366], ["F", "2g", 0, 0.5, 0.9432], ["F", "8l", 0.2092, 0.2594, 0.2301]], "relaxed_in": "r²SCAN+rVV10", "starting_structure": "a guess, made by putting other elements into another crystal's structure, and relaxing or resizing it with learned potentials"}, "ground_state": {"method": "r²SCAN+rVV10", "program": "dft", "energy_above_hull_meV_per_atom": 55, "magnetic_order": "none"}, "notes_on_the_results": {"notes": ["A vibration at Γ is imaginary, at 37i cm⁻¹, so the crystal would distort. That vibration's kinetic energy is 81% F and 14% Ca.", "ε∞ is 3.27. What follows is for the undistorted crystal, and leaves out any vibration that stays imaginary with the long wave's own field. By the others, 1/ε∞ − 1/ε₀, as a mean over directions, is 0.112. The longitudinal polar modes that screen most lie between 21 and 82 meV. One mean stands for them only roughly. Of all this, only ε∞ counts as a value.", "Electrons, at M: the conductivity mass is 1.2, and α uses ⟨√m⟩² = 1.2, over 2 bands. Summed over the polar modes, α is 2.75, and with a mean phonon of 30 meV the length √(ħ/2mω) is 10.3 Å. The polaron is bound by 84.7 meV, and its mass is 2.1. The bands' mixing, which is left out, would make the polaron heavier. Another valley at Γ, 0.07 eV further from the gap, is left out. None of these numbers for the electrons counts as a value, since the crystal would distort.", "Holes, at M: the conductivity mass is 5.2, and α uses ⟨√m⟩² = 7.4. Summed over the polar modes, α is 6.88, and with a mean phonon of 30 meV the length √(ħ/2mω) is 4.2 Å. The polaron is bound by 235 meV, and its mass is 68. By direction and band, the masses run from about 5.7 to 26 or more, so one mass stands for them only roughly. The polaron's binding and mass are unsure, since so strongly coupled a carrier may well trap itself and hop, which a large polaron's model doesn't describe. None of these numbers for the holes counts as a value, since the crystal would distort, and since their band is so far from a parabola that the fitted conductivity mass may be far too light, and since in r²SCAN+rVV10 another valley at Γ, or a flat stretch of the band, lies within 0.05 eV of their edge, and the model leaves that out.", "With so narrow a calculated gap, ε∞ and a light band's mass can be far off, and the polarons' values with them."]}, "run_times": {"this_property": ["r²SCAN+rVV10 finite-difference Γ-point phonons with their ground state, 2 runs (15 atoms): 2.1 min (96 k-points) and 5.3 min (392 k-points) on 16 vCPUs (Intel Xeon).", "r²SCAN DFPT permittivity and Born charges with their ground state (15 atoms, 96 k-points, further k-points of its own for the field's response): 36 s on 16 vCPUs (AMD EPYC).", "r²SCAN+rVV10 single point with band energies (15 atoms, 48 k-points, bands at 49 k-points): 16 s on 16 vCPUs (Intel Xeon).", "r²SCAN+rVV10 single point with band energies, 4 runs (15 atoms, 48 k-points): from 22 s to 28 s (both of those: bands at 3 k-points) on 4 vCPUs (Intel Xeon), summing to 97 s.", "Together these used 2.3 vCPU-hours."]}}